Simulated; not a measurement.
{"formula": "BiNiO3", "space_group": "R3", "property": "band gap", "method": {"name": "HSE06, without phonons or spin–orbit coupling, but for the values that name the coupling", "program": "dft", "known_error": "In our tests on 44 magnetic insulators of 3d metals, HSE06 missed the measured gap, mostly an edge of absorption, by 0.7 eV on average, and was usually too wide."}, "notes": ["The least direct gap is taken within one spin.", "HSE06's band edges were sought on its k-mesh, at points where the ground state's bands lie at or near their edges, and where its own levels pointed to a narrower gap. So a place that symmetry doesn't fix is usually taken from those bands, and is only rough.", "That is with the moments along c, and is only an estimate, since a magnet's band edges may be other states in the two methods.", "Coordinates of k are in the reciprocal axes of the conventional cell.", "The remaining notes are on the crystal's structure and ground state.", "r²SCAN+U can choose the wrong magnetic order, or give one to a crystal that really has none."], "structure": {"cell": {"a": 5.439, "c": 14.417}, "sites": [["Bi", "3a", 0, 0, 0], ["Bi", "3a", 0, 0, 0.4866], ["Ni", "3a", 0, 0, 0.205], ["Ni", "3a", 0, 0, 0.7015], ["O", "9b", 0.0343, 0.6861, 0.2758], ["O", "9b", 0.0787, 0.356, 0.7708]], "relaxed_in": "r²SCAN+U (U = 2.4 eV on Ni)", "starting_structure": "a calculated one from the Alexandria database"}, "values": {"band_gap_eV": 1.62, "gap_type": "indirect", "valence_top_at": "near k = (0.27, −0.18, 1.48)", "conduction_bottom_at": "Γ", "least_direct_gap_eV": 1.93, "least_direct_gap_at": "near k = (0.13, −0.1, 1.47)", "band_gap_with_spin_orbit_eV": 1.6, "sizes_of_the_largest_moments_within_atomic_spheres_μB": {"Ni": 1.7}}, "measured": ["Measured on BiNiO3 (triclinic distorted perovskite, P-1): band gap 1.1 eV (powder, soft X-ray emission and absorption).", "Measured on NiBiO3 (P-1): ordered moment 1.76 μB (for Ni, 5 K, neutron powder diffraction)."], "ground_state": {"method": "r²SCAN+U", "program": "dft", "energy_above_hull_meV_per_atom": 37, "band_gap_eV": 0.92, "band_gap_with_spin_orbit_eV": 0.9, "magnetic_order": "ferrimagnetic"}, "notes_on_the_results": {"notes": ["Both edges belong to the spin of the negative moments.", "The gap with spin–orbit coupling is HSE06's, less the 0.02 eV that the coupling takes from the gap in r²SCAN+U on this structure.", "The remaining notes are on the crystal's structure and ground state.", "Its opposed Ni moments are equal, as in an antiferromagnet, and it counts as ferrimagnetic only because no symmetry relates their sites."]}, "run_times": {"this_property": ["HSE06 single point with band energies (10 atoms, 4×4×4 k-mesh, bands at 2 k-points, spin-polarised): 39 s on 16 vCPUs (AMD EPYC)."]}}